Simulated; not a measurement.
{"formula": "Mg2Pd2In", "space_group": "R-3m", "property": "electric field gradients and quadrupole couplings", "method": {"name": "r²SCAN", "program": "our DFT code", "known_error": "In our tests on 74 crystals, 83 quadrupole couplings of various elements lay typically 10% from the measured ones, and within 25% four times in five, though small ones can be far off."}, "notes": ["The gradients are for atoms at rest. Vzz is the tensor's principal value of largest size. A coupling is the size of eQVzz/h, for the isotope's tabulated quadrupole moment Q (Stone, IAEA, INDC(NDS)-0833, 2021).", "Spin–orbit coupling is left out, which can move the gradients at and beside In. In our tests it moved some heavy elements' by next to nothing, and Bi's in Bi₂Se₃ by over half.", "The gradient at Pd is what is left of large parts that cancel. In our repeats of gradients over 0.3 × 10²¹ V/m² that passed our other checks, our DFT code's and VASP's sizes differed by over a quarter at 3 of 36 sites of Pd and 12 of 55 of Pt."], "caution": "Some of these results are doubtful; see the notes after them.", "structure": {"cell": {"a": 4.529, "c": 14.614}, "sites": [["Mg", "6c", 0, 0, 0.2142], ["Pd", "6c", 0, 0, 0.4031], ["In", "3a", 0, 0, 0]], "relaxed_in": "r²SCAN", "starting_structure": "a guess, made by putting other elements into a known structure and scaling its cell"}, "values": {"sites": {"Mg": {"Vzz_1e21_V_per_m2": 0.35, "asymmetry": 0.0, "isotope": "25Mg", "quadrupole_coupling_size_MHz": 1.7, "highest_NQR_line_MHz": 0.51}, "Pd": {"Vzz_1e21_V_per_m2": -4.92, "asymmetry": 0.0, "isotope": "105Pd", "quadrupole_coupling_size_MHz": 78.4, "highest_NQR_line_MHz": 23.5}, "In": {"Vzz_1e21_V_per_m2": 9.38, "asymmetry": 0.0, "Vzz_axis": "along c (towards a neighbouring Mg)", "isotope": "115In", "quadrupole_coupling_size_MHz": 175, "highest_NQR_line_MHz": 29.2}}}, "ground_state": {"method": "r²SCAN", "program": "our DFT code", "energy_above_hull_meV_per_atom": 28, "magnetic_order": "none"}, "notes_on_the_results": {"notes": ["By Löwdin's projections, In's p orbital along the axis of Vzz holds 0.98 electrons, and the two across it 0.98 each on average. These counts move charge from anions to cations, so they compare only between sites with like neighbours, and to about 0.03 electron. In our tests an imbalance of under 0.2 electron followed the gradient poorly.", "At Mg and Pd, a coarser mesh of k-points may change the gradient by up to a quarter, or by 0.04 × 10²¹ V/m² where it is small.", "The remaining notes are on the crystal's structure and ground state.", "The crystal's relaxation began in space group C2/c with 10 atoms in the primitive cell, and ended within 0.03 Å of the higher symmetry of space group R-3m."]}, "run_times": {"this_property": ["Our DFT code, r²SCAN single point with electric field gradients (5 atoms, 5,488 k-points): 17 s on 16 vCPUs (Intel Xeon).", "Our DFT code, r²SCAN single point with electric field gradients (5 atoms, 2,646 k-points): 24 s on 4 vCPUs (Intel Xeon).", "Our DFT code, r²SCAN single point (5 atoms, 11×11×11 k-mesh): 17 s on 4 vCPUs (Intel Xeon).", "Together these used 7.3 vCPU-minutes."]}}